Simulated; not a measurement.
{"formula": "C", "space_group": "Fd-3m", "property": "a dopant's or impurity's charge states, levels and formation energy", "of": {"defect": "Pt on C's site"}, "series": ["Guests on C's site in C (Fd-3m)", "Pt on C's site in different crystals"], "results": {"r²SCAN": {"method": {"name": "r²SCAN supercell at one k-point, searched from several starting structures in PBEsol, corrected for its size, and set against HSE06's band edges, with the energies of the states that are stable or nearly so from a larger supercell of 280 atoms", "program": "VASP 6.6.1 for the supercells and the alignment of the band edges, and our DFT code for the host's permittivities, gap in HSE06 and competing phases, with our own scripts for the search, the relaxations and the size correction", "known_error": "As it's run here, against 33 measured levels of 4d and 5d metals on a site (21 in Si or Ge), this method was 0.18 eV off on average, or 14% of the gap (35% at worst), and mostly too high, where guessing mid-gap is 26% off. Any that it didn't find in the gap (5) count as at its edge. That passed our mark. The tests of the method as it's run here weren't blind: the calculation, and our rules for which values count, were refined after results on those cases had been seen, though nothing was fitted to them. Formation energies were checked only for 8 interstitial 3d metals in Si, and were 0.43 eV (16%) from measured ones on average, and mostly too low.", "formation_energies": "They are VASP's, all lowered by 0.16 eV, which is our DFT code's difference from it on single points at a charge of 0, each with its own elements. That is because VASP's PAW files here are lighter."}, "values": {"host_band_gap_in_HSE06_eV": 5.3, "stable_charges": [2, 1, 0, -1], "transition_levels": [{"charges": "+2/+1", "above_valence_band_eV": 1.39, "below_conduction_band_eV": 3.91}, {"charges": "+1/0", "above_valence_band_eV": 2.64, "below_conduction_band_eV": 2.66}, {"charges": "0/-1", "above_valence_band_eV": 3.77, "below_conduction_band_eV": 1.53}], "formation_energy_with_fermi_level_at_valence_band_top_eV": {"+2": 9.12, "+1": 10.5, "0": 13.14, "-1": 16.91, "-2": 22.25}, "formation_energy_with_fermi_level_in_mid_gap_eV": 13.14, "growth_for_these_energies": {"favours_the_defect": "most", "chemical_potentials_from_elements_at_0_K_eV": {"Pt": 0.0, "C": 0.12}, "in_equilibrium_with": ["elemental Pt"]}, "unpaired_electrons": {"+2": 0, "+1": 1, "0": 0, "-1": null}, "capture_of_a_carrier": {"charge_before": 1, "captures": "electron", "zero_phonon_line_eV": 2.66, "relaxation_energy_eV": 0.3, "mean_phonon_energy_meV": 84, "huang_rhys_factor": 3.6, "classical_barrier_to_nonradiative_capture_eV": 4.62, "emission_peak_if_radiative_eV": 2.36, "emission_width_at_300_K_eV": 0.39}}, "bader_charges": {"method": "Bader's partition of r²SCAN's density in our DFT code, on VASP's structures and spins, in units of e. They are usually much smaller than formal charges.", "by_the_cell's_charge": {"+2": {"guest": 0.57, "atom_that_it_replaces": 0.0, "nearest_neighbours": [{"element": "C", "count": 4, "mean_charge": -0.1, "in_the_perfect_crystal": 0.0}]}, "+1": {"guest": 0.52, "atom_that_it_replaces": 0.0, "nearest_neighbours": [{"element": "C", "count": 4, "mean_charge": -0.11, "in_the_perfect_crystal": 0.0}]}, "0": {"guest": 0.48, "atom_that_it_replaces": 0.0, "nearest_neighbours": [{"element": "C", "count": 4, "mean_charge": -0.11, "in_the_perfect_crystal": 0.0}]}, "−1": {"guest": 0.31, "atom_that_it_replaces": 0.0, "nearest_neighbours": [{"element": "C", "count": 4, "mean_charge": -0.13, "in_the_perfect_crystal": 0.0}]}}}, "second_code": {"method": "Our DFT code repeated the stable states in r²SCAN as single points on VASP's structures and spins, with its own PAW files and its own energies of the elements. It then searched each for a lower electronic state, with the spin free and the atoms held. The structures, the band edges, any change in a larger supercell and any hydrogen-like estimate are taken from the first calculation, so those aren't checked.", "levels_above_valence_band": {"(+2/+1)": {"VASP_eV": 1.39, "dft_eV": 1.43, "difference_as_percent_of_the_gap": 0.8}, "(+1/0)": {"VASP_eV": 2.64, "dft_eV": 2.66, "difference_as_percent_of_the_gap": 0.5}, "(0/−1)": {"VASP_eV": 3.77, "dft_eV": 3.8, "difference_as_percent_of_the_gap": 0.6}}, "formation_energy_from_the_elements_in_mid_gap": {"VASP_eV": 13.18, "dft_eV": 13.03, "difference_as_percent": -1.2}, "search_by_charge": {"+2": "It found no state more than 0.05 eV lower.", "+1": "It found no state more than 0.05 eV lower.", "0": "It found no state more than 0.05 eV lower.", "−1": "It found no state more than 0.05 eV lower."}}, "g0w0": {"method": "Our DFT code ran G₀W₀ from r²SCAN, without spin–orbit coupling, on the host's own cell, with a k-mesh of 6×6×6, and on the defect's closed shells, with the supercell's 128 sites and one k-point. A closed shell's quasiparticle gives the level with the atoms held, and our own code corrects that for the cell's size, taking its charge as a point. VASP's energy of the relaxation that follows is added where an electron leaves, and subtracted where one arrives. A level that takes several electrons at once is the mean of its steps. These levels weren't converged in the cell's size or checked against measurements, and a d or f level can depend strongly on the functional from which G₀W₀ starts.", "host's_gap_eV": 5.78, "levels": {"(+2/+1)": {"r²SCAN's_level_as_percent_of_HSE06's_gap": 26, "G₀W₀'s_level_above_its_valence_band_eV": 1.45, "as_percent_of_its_gap": 25, "steps": [{"from_charge": 2, "to_charge": 1, "G₀W₀'s_level_with_the_atoms_held_eV": 1.59, "r²SCAN's_relaxation_energy_eV": 0.26, "change_in_a_larger_supercell_eV": 0.13}]}, "(+1/0)": {"r²SCAN's_level_as_percent_of_HSE06's_gap": 50, "G₀W₀'s_level_above_its_valence_band_eV": 2.86, "as_percent_of_its_gap": 50, "steps": [{"from_charge": 0, "to_charge": 1, "G₀W₀'s_level_with_the_atoms_held_eV": 2.46, "r²SCAN's_relaxation_energy_eV": 0.31, "change_in_a_larger_supercell_eV": 0.09}]}}}}, "HSE06": {"method": {"name": "HSE06 supercell at one k-point, with the atoms relaxed from where r²SCAN left them after a search in PBEsol, and corrected for its size, with r²SCAN's changes of energy in a larger supercell of 280 atoms", "program": "Our DFT code, after the semilocal runs in VASP 6.6.1, with our own scripts for the search, the relaxations and the size correction", "known_error": "As it's run here, against 33 measured levels of 4d and 5d metals on a site (21 in Si or Ge), this method was 0.12 eV off on average, or 10% of the gap (32% at worst), and mostly too high, where guessing mid-gap is 26% off. Any that it didn't find in the gap (6) count as at its edge. That passed our mark. The tests of the method as it's run here weren't blind: the calculation, and our rules for which values count, were refined after results on those cases had been seen, though nothing was fitted to them."}, "values": {"host_band_gap_eV": 5.3, "stable_charges": [2, 1, 0, -1, -2], "transition_levels": [{"charges": "+2/+1", "above_valence_band_eV": 1.22, "below_conduction_band_eV": 4.08}, {"charges": "+1/0", "above_valence_band_eV": 2.44, "below_conduction_band_eV": 2.86}, {"charges": "0/-1", "above_valence_band_eV": 3.73, "below_conduction_band_eV": 1.57}, {"charges": "-1/-2", "above_valence_band_eV": 5.28, "below_conduction_band_eV": 0.02}], "capture_of_a_carrier": {"charge_before": 1, "captures": "electron", "zero_phonon_line_eV": 2.86, "relaxation_energy_eV": 0.3, "mean_phonon_energy_meV": 86, "huang_rhys_factor": null, "classical_barrier_to_nonradiative_capture_eV": 5.43, "emission_peak_if_radiative_eV": 2.56, "emission_width_at_300_K_eV": 0.39}}}, "DD-RSH-CAM": {"method": {"name": "DD-RSH-CAM supercell at one k-point, with the atoms relaxed from where r²SCAN left them after a search in PBEsol, and corrected for its size, with r²SCAN's changes of energy in a larger supercell of 280 atoms", "program": "Our DFT code, after the semilocal runs in VASP 6.6.1, with our own scripts for the search, the relaxations and the size correction", "known_error": "As it's run here, against 31 measured levels of 4d and 5d metals on a site (21 in Si or Ge), this method was 0.17 eV off on average, or 13% of the gap (32% at worst), and mostly too high, where guessing mid-gap is 25% off. Any that it didn't find in the gap (6) count as at its edge. That passed our mark. It gave no value for 2 more. The tests of the method as it's run here weren't blind: the calculation, and our rules for which values count, were refined after results on those cases had been seen, though nothing was fitted to them."}, "values": {"host_band_gap_eV": 5.56, "stable_charges": [2, 1, 0, -1, -2], "transition_levels": [{"charges": "+2/+1", "above_valence_band_eV": 1.42, "below_conduction_band_eV": 4.13}, {"charges": "+1/0", "above_valence_band_eV": 2.64, "below_conduction_band_eV": 2.91}, {"charges": "0/-1", "above_valence_band_eV": 3.88, "below_conduction_band_eV": 1.67}, {"charges": "-1/-2", "above_valence_band_eV": 5.46, "below_conduction_band_eV": 0.1}], "capture_of_a_carrier": {"charge_before": 1, "captures": "electron", "zero_phonon_line_eV": 2.91, "relaxation_energy_eV": 0.3, "mean_phonon_energy_meV": 87, "huang_rhys_factor": null, "classical_barrier_to_nonradiative_capture_eV": 5.63, "emission_peak_if_radiative_eV": 2.61, "emission_width_at_300_K_eV": 0.4}}}}, "agreement": "The functionals r²SCAN, HSE06 and DD-RSH-CAM agree that this defect can turn positive (a donor level) or negative (an acceptor level), but not on its charges: in r²SCAN it is stable at a charge of +2, +1, 0 and −1; in HSE06 and DD-RSH-CAM at +2, +1, 0, −1 and −2. A level counts here however deep it is, and needn't dope the crystal. Of the levels that can be compared, (+1/0) differs most: r²SCAN, HSE06 and DD-RSH-CAM put it 50%, 46% and 47% of the way up their gaps, and differ by 4% of the gap. These results aren't independent: the hybrids start from r²SCAN's structures and spins, or from each other's, and try no other charge, and r²SCAN takes HSE06's band edges.", "formation_energy_from_the_elements_in_mid_gap": {"about": "The guest comes from its element at 0 K, and any atom that it replaces returns to its own, so no compound limits their chemical potentials. The Fermi level is in the middle of HSE06's gap, and each method has its own lowest charge there. The elements have r²SCAN's structures and magnetic orders in each method, but for weak moments and moves worth under 0.05 eV, and any change that r²SCAN found in a larger supercell is added in each. Unless it's noted otherwise, the r²SCAN and rev-vdW-DF2 values are VASP's, shifted by our DFT code's difference from it on single points in r²SCAN. The HSE06 value comes from the same code and supercells as its levels, with no dispersion forces. The rev-vdW-DF2 value comes from single points in VASP on r²SCAN's structures and spins, at each charge within 0.5 eV of the lowest in r²SCAN. HSE06's and rev-vdW-DF2's formation energies haven't been checked against measurements. HSE06's value rests on elemental Pt, and a hybrid is poorly suited to a metal with partly filled d bands.", "r²SCAN": {"program": "VASP, shifted towards our DFT code", "charge": 0, "energy_eV": 13.03}, "HSE06": {"program": "our DFT code", "charge": 0, "energy_eV": 12.82, "by_charge_with_fermi_level_at_valence_band_top_eV": {"+2": 9.17, "+1": 10.39, "0": 12.82, "−1": 16.55, "−2": 21.84}}, "rev-vdW-DF2": {"program": "VASP, shifted towards our DFT code", "charge": 0, "energy_eV": 12.97}, "agreement": {"on_the_sign": "they agree", "spread_eV": 0.21, "spread_as_percent_of_the_mean_size": 2}}, "explaining_quantities": {"about": "These are for the first supercell, and the charges that came out stable, except those whose energy is only an estimate. Each functional relaxes from the last one's structure, and stops once it's predicted to gain under 8 meV more (16 in r²SCAN, after its first step), so distances may be a few hundredths of an Å off its own minimum, or still the last one's. One k-point can split bonds that should be equal, by as much as 6% for a soft centre in a narrow gap, and so a splitting of that size doesn't show a real distortion. A guest's move off its site may be false too. Orbitals are Kohn–Sham ones at the supercell's one k-point, which misses the band edges, and count from that functional's own valence-band top with no correction for the cell's charge, so they aren't transition levels. The nearest atoms needn't all be bonded.", "host_band_edges_on_r²SCAN's_structure_with_the_mean_potentials_aligned": {"r²SCAN": {"valence_band_top_eV": 0.0, "conduction_band_bottom_eV": 4.33}, "HSE06": {"valence_band_top_eV": -0.6, "conduction_band_bottom_eV": 4.7}}, "host_static_permittivity_in_r²SCAN_principal_values": [5.8, 5.8, 5.8], "r²SCAN": {"moments_and_shares": "within VASP's atomic spheres", "nearest_atoms_of_the_replaced_atom_Å": {"C": [1.54, 1.54, 1.54, 1.54]}, "by_charge": {"+2": {"nearest_atoms_Å": {"C": [1.84, 1.84, 1.84, 1.84]}, "guest_off_its_site_Å": 0.02, "largest_move_of_a_host_atom_Å": 0.31, "the_cell's_moment_μB": 0, "highest_filled_orbital": {"eV": -0.56, "percent_on_the_guest": 2}, "lowest_empty_orbital": {"eV": 1.69, "percent_on_the_guest": 47}}, "+1": {"nearest_atoms_Å": {"C": [1.84, 1.85, 1.85, 1.85]}, "guest_off_its_site_Å": 0.08, "largest_move_of_a_host_atom_Å": 0.35, "the_cell's_moment_μB": 1, "moment_on_the_guest_μB": 0.35, "highest_filled_orbital": {"eV": 1.53, "percent_on_the_guest": 45}, "lowest_empty_orbital": {"eV": 2.4, "percent_on_the_guest": 46}}, "0": {"nearest_atoms_Å": {"C": [1.83, 1.83, 1.86, 1.86]}, "guest_off_its_site_Å": 0.21, "largest_move_of_a_host_atom_Å": 0.4, "the_cell's_moment_μB": 0, "highest_filled_orbital": {"eV": 2.18, "percent_on_the_guest": 46}, "lowest_empty_orbital": {"eV": 3.33, "percent_on_the_guest": 46}}, "-1": {"is_settled": false, "no_atom_moved_in_this_functional": true, "nearest_atoms_Å": {"C": [1.87, 1.87, 1.88, 1.88]}, "guest_off_its_site_Å": 0.0, "largest_move_of_a_host_atom_Å": 0.33, "the_cell's_moment_μB": 3, "moment_on_the_guest_μB": 1.05, "highest_filled_orbital": {"eV": 3.21, "percent_on_the_guest": 44}, "lowest_empty_orbital": {"eV": 3.9, "percent_on_the_guest": 47}}}}, "HSE06": {"moments_and_shares": "Hirshfeld's and Voronoi's, in our DFT code", "nearest_atoms_of_the_replaced_atom_Å": {"C": [1.54, 1.54, 1.54, 1.54]}, "by_charge": {"+2": {"nearest_atoms_Å": {"C": [1.84, 1.84, 1.85, 1.85]}, "guest_off_its_site_Å": 0.02, "largest_move_of_a_host_atom_Å": 0.32, "the_cell's_moment_μB": 0, "highest_filled_orbital": {"eV": -0.58, "percent_on_the_guest": 1}, "lowest_empty_orbital": {"eV": 2.48, "percent_on_the_guest": 26}}, "+1": {"nearest_atoms_Å": {"C": [1.85, 1.85, 1.85, 1.85]}, "guest_off_its_site_Å": 0.09, "largest_move_of_a_host_atom_Å": 0.36, "the_cell's_moment_μB": 1, "moment_on_the_guest_μB": 0.29, "highest_filled_orbital": {"eV": 1.58, "percent_on_the_guest": 24}, "lowest_empty_orbital": {"eV": 3.14, "percent_on_the_guest": 24}}, "0": {"nearest_atoms_Å": {"C": [1.83, 1.83, 1.87, 1.87]}, "guest_off_its_site_Å": 0.22, "largest_move_of_a_host_atom_Å": 0.41, "the_cell's_moment_μB": 0, "highest_filled_orbital": {"eV": 2.18, "percent_on_the_guest": 22}, "lowest_empty_orbital": {"eV": 4.18, "percent_on_the_guest": 27}}, "-1": {"nearest_atoms_Å": {"C": [1.86, 1.86, 1.87, 1.87]}, "guest_off_its_site_Å": 0.0, "largest_move_of_a_host_atom_Å": 0.33, "the_cell's_moment_μB": 3, "moment_on_the_guest_μB": 0.97, "highest_filled_orbital": {"eV": 3.34, "percent_on_the_guest": 26}, "lowest_empty_orbital": {"eV": 4.75, "percent_on_the_guest": 25}}, "-2": {"nearest_atoms_Å": {"C": [1.86, 1.87, 1.89, 1.89]}, "guest_off_its_site_Å": 0.12, "largest_move_of_a_host_atom_Å": 0.39, "the_cell's_moment_μB": 2, "moment_on_the_guest_μB": 0.65, "highest_filled_orbital": {"eV": 4.02, "percent_on_the_guest": 26}, "lowest_empty_orbital": {"eV": 5.44, "percent_on_the_guest": 24}}}}, "DD-RSH-CAM": {"moments_and_shares": "Hirshfeld's and Voronoi's, in our DFT code", "nearest_atoms_of_the_replaced_atom_Å": {"C": [1.54, 1.54, 1.54, 1.54]}, "by_charge": {"+2": {"nearest_atoms_Å": {"C": [1.84, 1.84, 1.85, 1.85]}, "guest_off_its_site_Å": 0.03, "largest_move_of_a_host_atom_Å": 0.32, "the_cell's_moment_μB": 0, "highest_filled_orbital": {"eV": -0.6, "percent_on_the_guest": 1}, "lowest_empty_orbital": {"eV": 2.89, "percent_on_the_guest": 25}}, "+1": {"nearest_atoms_Å": {"C": [1.85, 1.85, 1.85, 1.85]}, "guest_off_its_site_Å": 0.09, "largest_move_of_a_host_atom_Å": 0.36, "the_cell's_moment_μB": 1, "moment_on_the_guest_μB": 0.28, "highest_filled_orbital": {"eV": 1.57, "percent_on_the_guest": 23}, "lowest_empty_orbital": {"eV": 3.55, "percent_on_the_guest": 23}}, "0": {"nearest_atoms_Å": {"C": [1.83, 1.83, 1.87, 1.87]}, "guest_off_its_site_Å": 0.22, "largest_move_of_a_host_atom_Å": 0.41, "the_cell's_moment_μB": 0, "highest_filled_orbital": {"eV": 2.18, "percent_on_the_guest": 21}, "lowest_empty_orbital": {"eV": 4.57, "percent_on_the_guest": 26}}, "-1": {"nearest_atoms_Å": {"C": [1.86, 1.86, 1.87, 1.87]}, "guest_off_its_site_Å": 0.0, "largest_move_of_a_host_atom_Å": 0.33, "the_cell's_moment_μB": 3, "moment_on_the_guest_μB": 0.95, "highest_filled_orbital": {"eV": 3.3, "percent_on_the_guest": 25}, "lowest_empty_orbital": {"eV": 5.13, "percent_on_the_guest": 24}}, "-2": {"nearest_atoms_Å": {"C": [1.87, 1.87, 1.89, 1.89]}, "guest_off_its_site_Å": 0.12, "largest_move_of_a_host_atom_Å": 0.39, "the_cell's_moment_μB": 2, "moment_on_the_guest_μB": 0.64, "highest_filled_orbital": {"eV": 3.97, "percent_on_the_guest": 25}, "lowest_empty_orbital": {"eV": 5.79, "percent_on_the_guest": 22}}}}}, "structure": {"host": {"relaxed_in": "r²SCAN", "relaxed_by": "our DFT code", "origin_choice": 2, "cell": {"a": 3.56}, "sites": [["C", "8a", 0.125, 0.125, 0.125]], "starting_structure": "a measured one from the Crystallography Open Database"}, "defect_in_r²SCAN": {"supercell_vectors_Å": [[7.119, -7.119, 0.0], [7.119, 0.0, 7.119], [0.0, -7.119, 7.119]], "the_16_nearest_atoms_from_the_guest_by_charge_Å": {"+2": [["C", -1.04, 1.07, 1.07], ["C", -1.04, -1.07, -1.07], ["C", 1.08, -1.05, 1.05], ["C", 1.08, 1.05, -1.05], ["C", -1.79, -1.82, -0.01], ["C", -1.8, 0.01, 1.82], ["C", -1.8, 1.82, 0.01], ["C", -1.8, -0.01, -1.83], ["C", 0.02, 1.82, 1.82], ["C", 0.04, -1.82, 1.82], ["C", 0.02, -1.82, -1.82], ["C", 0.04, 1.82, -1.82], ["C", 1.84, -0.01, 1.82], ["C", 1.84, -1.82, 0.01], ["C", 1.84, 1.82, -0.01], ["C", 1.84, 0.01, -1.82]], "+1": [["C", -1.12, -1.03, -1.03], ["C", -1.12, 1.04, 1.04], ["C", 0.97, 1.11, -1.11], ["C", 0.97, -1.11, 1.11], ["C", 1.73, -1.83, 0.03], ["C", 1.73, 1.83, -0.02], ["C", 1.73, 0.03, -1.83], ["C", 1.73, -0.02, 1.83], ["C", -0.09, -1.81, -1.81], ["C", -0.09, 1.81, 1.82], ["C", -0.07, 1.84, -1.84], ["C", -0.07, -1.84, 1.84], ["C", -1.89, -1.81, -0.01], ["C", -1.89, -0.01, -1.81], ["C", -1.89, 1.81, 0.01], ["C", -1.89, 0.01, 1.82]], "0": [["C", 0.82, 1.15, -1.16], ["C", 0.82, -1.15, 1.16], ["C", -1.21, -1.0, -1.0], ["C", -1.21, 1.0, 1.01], ["C", 1.6, 1.84, -0.04], ["C", 1.6, -1.84, 0.04], ["C", 1.6, 0.04, -1.85], ["C", 1.6, -0.04, 1.85], ["C", -0.21, -1.81, -1.81], ["C", -0.21, 1.81, 1.81], ["C", -0.19, 1.86, -1.86], ["C", -0.19, -1.86, 1.87], ["C", -2.0, -1.8, 0.0], ["C", -2.0, -0.01, -1.8], ["C", -2.0, 1.8, 0.01], ["C", -2.0, 0.01, 1.81]], "-1, not settled": [["C", 1.08, -1.08, 1.08], ["C", 1.08, 1.08, -1.08], ["C", -1.09, 1.08, 1.08], ["C", -1.09, -1.08, -1.08], ["C", 1.82, -0.02, 1.82], ["C", 1.82, -1.82, 0.02], ["C", 1.82, 1.82, -0.02], ["C", 1.82, 0.02, -1.82], ["C", -0.02, -1.82, -1.82], ["C", -0.02, 1.82, 1.82], ["C", 0.02, -1.82, 1.82], ["C", 0.02, 1.82, -1.82], ["C", -1.82, -0.02, -1.82], ["C", -1.82, -1.82, -0.02], ["C", -1.82, 1.82, 0.02], ["C", -1.82, 0.02, 1.82]]}}}, "notes": {"on all the methods": ["Charges from +2 to −4 were calculated, in a supercell of 128 atoms whose images lie 10.1 Å apart. There, at one mean-value k-point, away from Γ, VASP relaxed 52 defect structures with PBEsol, and then, with r²SCAN, the best at each charge that the defect held. A relaxation stops, often at its first step in the second functional, once it is predicted to gain under 4 meV more in the first or 8 meV in the second (16 after its first step), and that gain is counted. One that runs out of steps may have up to 50 meV left. The size correction (after Kumagai and Oba) uses a static permittivity of 5.8. Of the structures in PBEsol, 28 began from random distortions, at charges of +2, +1, 0, −1 and −2. Where PBEsol left other forms near the best there, the lowest few were relaxed in r²SCAN too. That stage found no clearly lower state that is counted.", "At a charge of −1 the larger supercell changed the energy by far more than is usual, so the two cells may have relaxed to different structures, and the energies and levels there are less sure.", "Only the nearest neighbours are listed, so longer bonds may be left out.", "Every value leaves out spin–orbit coupling, which in r²SCAN hardly changes the host's gap. It is strong in the 5d shell of Pt, so any level or spin that involves that shell is less sure.", "The host was relaxed with its symmetry kept. On a coarser k-mesh that both codes took, VASP's gap with the supercell's PAW files differs from our DFT code's in HSE06 by −0.018 eV (−0.3%), and in DD-RSH-CAM by −0.009 eV (−0.2%).", "DD-RSH-CAM's share of exact exchange comes from the electronic permittivity in r²SCAN, and wasn't made self-consistent. Fitted to the screening in the random-phase approximation on r²SCAN's bands, its inverse range is 1.68 Å⁻¹.", "The search can still miss a lower structure. In 91 settled defects of a random sample, twelve further random starting structures at each charge that they held lowered the least energy at some Fermi level by over 0.1 eV in 11, in r²SCAN's first supercell. The median of those falls was 0.4 eV (17% of the gap), and the largest 1.9 eV. Counting unstable charges too, 27 of 424 states fell by over 0.1 eV. This record's values include no such further random structures.", "To scale any error here, 0.1 eV is 1.9% of this crystal's gap in HSE06. The tests and other runs of ours that the methods' notes cite mostly used earlier builds of the programs."], "on r²SCAN": ["Aligned by the mean electrostatic potential, HSE06's valence-band top lies 0.60 eV below r²SCAN's, and its conduction-band bottom 0.38 eV above r²SCAN's, whose gap is 4.33 eV with the supercell's settings. Unless it is said below, a deep level stays put while those edges move, so its depth changes by that edge's shift.", "With r²SCAN, VASP also relaxed the states that are stable or nearly so in a larger supercell, of 280 atoms whose images lie 12.8 Å apart, and corrected them likewise. That changed their energies by −0.25 eV at +2, −0.13 eV at +1, −0.04 eV at 0, −0.52 eV at −1 and −0.52 eV at −2. The results include those changes, while the structures and the relaxation that follows a capture are the first cell's. Any other charge takes the change of the nearest one that was repeated. Counting from the valence-band top, the first cell alone gave (+2/+1) at 1.26 eV; (+1/0) at 2.55 eV; (0/−1) at 4.25 eV. A still larger cell might move (+2/+1) and (0/−1) by up to as much again, either way.", "At a charge of 0, it has 4 C at 1.83 to 1.86 Å, where C had 4 C at 1.54 Å. At a charge of −1, with three unpaired electrons and 42% of the atoms' spin on one Pt, it has 4 C at 1.87 Å, where C had 4 C at 1.54 Å. At a charge of +1, with one unpaired electron and 71% of the atoms' spin on one Pt and two C, it has 4 C at 1.85 Å, where C had 4 C at 1.54 Å. At a charge of +2, it has 4 C at 1.84 Å, where C had 4 C at 1.54 Å.", "At a charge of +1 the defect can capture an electron from the conduction-band bottom, which frees 2.66 eV. The atoms then move, by 1.7 amu^½ Å in mass-weighted distance, and give 0.30 eV to phonons, so the emission peaks at 2.36 eV. By the forces that set off that motion, the phonons' mean energy is 84 meV, and so the Huang–Rhys factor is 3.6. That makes the band 0.37 eV wide at half its height in the cold, and 0.39 eV at 300 K. The two states' parabolas cross 4.6 eV up, which is the classical barrier to capture without light. Any error in HSE06's gap passes into these energies. Stiff modes rule the phonons' mean energy, so the Huang–Rhys factor is a lower bound. This isn't the light of a transition within Pt's own d or f shells, which wasn't calculated. In our tests of an earlier version of this method in GaN, emission peaks were 0.15 to 0.9 eV too low, or 4 to 26% of its gap.", "Where Pt has a partly filled d or f shell, its levels are less sure, since r²SCAN misplaces such a shell. The spin isn't settled, since in the first supercell, with one unpaired electron the charge of −1 lies only about 0.04 eV higher than with three.", "With the Fermi level at the valence-band top, the formation energy is 28.86 eV at a charge of −3 and 36.27 eV at −4. By these runs those charges are never stable, and in a larger cell the defect may not keep them.", "The supercell's shape and volume were held, and the strain around this Pt reaches its images, so the formation energies may be too high or too low.", "The size correction reaches 1.9 eV in the first supercell, so the energy at a charge of +2 is less sure. HSE06 often makes so wide a gap too narrow, by a few tenths of an eV or, in the widest, by over 2 eV, so levels may lie further from one edge or both than is given, and one just inside the true gap may be missed. The edges' error also passes into the formation energies of charged states, and of those with a shallow or localised carrier.", "The chemical potentials rest on energies at 0 K in r²SCAN, by our DFT code, of the elements, the host and any competing phases, each relaxed within its symmetry and searched for lower magnetic states in small cells. Those phases were picked from lists of known and predicted crystals by earlier calculations and learned potentials' estimates, so one may have been missed. Unmeasured cells that seem to be only the host with a little of the guest weren't counted.", "Carbon's chemical potential is diamond's own, counted from graphite."], "on HSE06": ["Our DFT code then relaxed the perfect cell and nine of the defect's structures in HSE06, on the same lattice. The perfect cell's atoms hardly moved. The valence-band top is the perfect cell's highest level, moved by HSE06's step from its k-point to the true top, and the gap of 5.3 eV is HSE06's by our DFT code.", "At each structure's end our DFT code searched for a lower electronic state, with the net spin free. The atoms were held in that search, so it can miss a state that is lower only once they have moved. For the states that count it found none more than 0.03 eV lower.", "With r²SCAN, VASP also relaxed the states that are stable or nearly so in a larger supercell, of 280 atoms whose images lie 12.8 Å apart, and corrected them likewise. That changed their energies by −0.25 eV at +2, −0.13 eV at +1, −0.04 eV at 0, −0.52 eV at −1 and −0.52 eV at −2. HSE06 wasn't run in that cell, and its energies at those charges are given the same changes. A still larger cell might move a level by up to as much again, either way. Any other charge takes the change of the nearest one that was repeated.", "As the Fermi level rises through the gap, the defect's charge goes from +2 to +1, then 0, then −1, then −2. (+2/+1) lies 1.22 eV above the valence-band top and 4.08 eV below the conduction-band bottom. (+1/0) lies 2.44 eV above the valence-band top and 2.86 eV below the conduction-band bottom. (0/−1) lies 3.73 eV above the valence-band top and 1.57 eV below the conduction-band bottom. (−1/−2) lies 5.28 eV above the valence-band top and 0.02 eV below the conduction-band bottom.", "Counting from the valence-band top, the study from r²SCAN's energies, in the same gap, has (+2/+1) at 1.39 eV; (+1/0) at 2.64 eV; (0/−1) at 3.77 eV.", "At a charge of 0, it has 4 C at 1.83 to 1.87 Å, where C had 4 C at 1.54 Å. At a charge of +1, with one unpaired electron and 61% of the atoms' spin on one Pt and two C, it has 4 C at 1.85 Å, where C had 4 C at 1.54 Å. At a charge of −1, with three unpaired electrons and 32% of the atoms' spin on one Pt, it has 4 C at 1.86 Å, where C had 4 C at 1.54 Å. At a charge of +2, it has 4 C at 1.85 Å, where C had 4 C at 1.54 Å. At a charge of −2, with two unpaired electrons and 32% of the atoms' spin on one Pt, it has 4 C at 1.86 to 1.89 Å, where C had 4 C at 1.54 Å.", "The defect's own relaxation in HSE06 gained 0.01 eV at +2, 0.01 eV at +1, 0.01 eV at 0, 0.01 eV at −1, 0.01 eV at −2, 0.00 eV at −3 and 0.02 eV at −4.", "At a charge of +1 the defect can capture an electron from the conduction-band bottom, which frees 2.86 eV. The atoms then move, by 1.8 amu^½ Å in mass-weighted distance, and give 0.30 eV to phonons, so the emission peaks at 2.56 eV. By the forces that set off that motion, the phonons' mean energy is 86 meV. That makes the band 0.38 eV wide at half its height in the cold, and 0.39 eV at 300 K. The two states' parabolas cross 5.4 eV up, which is the classical barrier to capture without light. Any error in HSE06's gap passes into these energies. Stiff modes rule the phonons' mean energy, and far softer ones the atoms' motion, so that Huang–Rhys factor can't be trusted. This isn't the light of a transition within Pt's own d or f shells, which wasn't calculated. This hybrid's light, as it's calculated here, wasn't checked against measurement.", "Where Pt has a partly filled d or f shell, its levels are less sure, since its starting structures and spins come from semilocal functionals, and a hybrid too can misplace such a shell. That near the conduction-band bottom, and at so high a charge, (−1/−2) may not lie in the gap at all, given the error of the correction for the cell's size.", "HSE06 often makes so wide a gap too narrow, by a few tenths of an eV or, in the widest, by over 2 eV, so levels may lie further from one edge or both than is given, and one just inside the true gap may be missed."], "on DD-RSH-CAM": ["Our DFT code then relaxed the perfect cell and nine of the defect's structures in DD-RSH-CAM, on the same lattice. The perfect cell's atoms hardly moved. The valence-band top is the perfect cell's highest level, moved by DD-RSH-CAM's step from its k-point to the true top, and the gap of 5.6 eV is DD-RSH-CAM's by our DFT code. DD-RSH-CAM's share of exact exchange falls from 100% at short range to 17% at long range, which is the inverse of the crystal's electronic permittivity, and is half way between at 0.3 Å.", "At each structure's end our DFT code searched for a lower electronic state, with the net spin free. The atoms were held in that search, so it can miss a state that is lower only once they have moved. For the states that count it found none more than 0.03 eV lower.", "With r²SCAN, VASP also relaxed the states that are stable or nearly so in a larger supercell, of 280 atoms whose images lie 12.8 Å apart, and corrected them likewise. That changed their energies by −0.25 eV at +2, −0.13 eV at +1, −0.04 eV at 0, −0.52 eV at −1 and −0.52 eV at −2. DD-RSH-CAM wasn't run in that cell, and its energies at those charges are given the same changes. A still larger cell might move a level by up to as much again, either way. Any other charge takes the change of the nearest one that was repeated.", "As the Fermi level rises through the gap, the defect's charge goes from +2 to +1, then 0, then −1, then −2. (+2/+1) lies 1.42 eV above the valence-band top and 4.13 eV below the conduction-band bottom. (+1/0) lies 2.64 eV above the valence-band top and 2.91 eV below the conduction-band bottom. (0/−1) lies 3.88 eV above the valence-band top and 1.67 eV below the conduction-band bottom. (−1/−2) lies 5.46 eV above the valence-band top and 0.10 eV below the conduction-band bottom.", "Counting from the valence-band top, the study from r²SCAN's energies, in HSE06's gap of 5.3 eV, has (+2/+1) at 1.39 eV; (+1/0) at 2.64 eV; (0/−1) at 3.77 eV. That puts (+2/+1) 3.91 eV, (+1/0) 2.66 eV and (0/−1) 1.53 eV below HSE06's conduction-band bottom.", "At a charge of 0, it has 4 C at 1.83 to 1.87 Å, where C had 4 C at 1.54 Å. At a charge of +1, with one unpaired electron and 61% of the atoms' spin on one Pt and two C, it has 4 C at 1.85 Å, where C had 4 C at 1.54 Å. At a charge of −1, with three unpaired electrons and 32% of the atoms' spin on one Pt, it has 4 C at 1.87 Å, where C had 4 C at 1.54 Å. At a charge of +2, it has 4 C at 1.85 Å, where C had 4 C at 1.54 Å. At a charge of −2, with two unpaired electrons and 32% of the atoms' spin on one Pt, it has 4 C at 1.87 to 1.89 Å, where C had 4 C at 1.54 Å.", "The defect's own relaxation in DD-RSH-CAM gained 0.01 eV at +2, 0.01 eV at +1, 0.01 eV at 0, 0.01 eV at −1, 0.01 eV at −2, 0.01 eV at −3 and 0.02 eV at −4.", "At a charge of +1 the defect can capture an electron from the conduction-band bottom, which frees 2.91 eV. The atoms then move, by 1.8 amu^½ Å in mass-weighted distance, and give 0.30 eV to phonons, so the emission peaks at 2.61 eV. By the forces that set off that motion, the phonons' mean energy is 87 meV. That makes the band 0.38 eV wide at half its height in the cold, and 0.40 eV at 300 K. The two states' parabolas cross 5.6 eV up, which is the classical barrier to capture without light. Any error in DD-RSH-CAM's gap passes into these energies. Stiff modes rule the phonons' mean energy, and far softer ones the atoms' motion, so that Huang–Rhys factor can't be trusted. This isn't the light of a transition within Pt's own d or f shells, which wasn't calculated. This hybrid's light, as it's calculated here, wasn't checked against measurement.", "Where Pt has a partly filled d or f shell, its levels are less sure, since its starting structures and spins come from semilocal functionals, and a hybrid too can misplace such a shell. That near the conduction-band bottom, and at so high a charge, (−1/−2) may not lie in the gap at all, given the error of the correction for the cell's size."]}, "run_times": ["HSE06 single point, with a search for lower states, in our DFT code, 2 runs (128 atoms): 159 to 243 s each on 8 vCPUs (AMD EPYC, Intel Xeon).", "HSE06 relaxation, with a search for lower states, in our DFT code, 10 runs (128 atoms): 114 to 753 s each on 8 vCPUs (AMD EPYC, Intel Xeon).", "HSE06 band edges of the host in our DFT code (2 atoms): 4 s on 16 vCPUs (AMD EPYC).", "DD-RSH-CAM single point, with a search for lower states, in our DFT code, 2 runs (128 atoms): 159 to 202 s each on 8 vCPUs (AMD EPYC).", "DD-RSH-CAM relaxation, with a search for lower states, in our DFT code, 10 runs (128 atoms): 118 to 898 s each on 8 vCPUs (AMD EPYC, Intel Xeon).", "DD-RSH-CAM band edges of the host in our DFT code (2 atoms): 6 s on 16 vCPUs (AMD EPYC).", "HSE06 single point of a reference in our DFT code, 2 runs (1 to 4 atoms): 16 s each on 8 vCPUs (AMD EPYC).", "r²SCAN single point, with a search for lower states, in our DFT code, 5 runs (128 atoms): 57 to 160 s each on 8 vCPUs (AMD EPYC, Intel Xeon).", "r²SCAN single point of a reference in our DFT code, 2 runs (1 to 4 atoms): 3 to 4 s each on 8 vCPUs (AMD EPYC).", "G₀W₀ of the host in our DFT code (2 atoms): 13 s on 16 vCPUs (Intel Xeon).", "G₀W₀ of a doped supercell in our DFT code, 2 runs (128 atoms): 78 to 152 s each on 16 vCPUs (Intel Xeon)."]}